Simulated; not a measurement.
{"formula": "ZnSe", "space_group": "P6_3mc", "property": "Seebeck coefficient against doping and temperature", "of": {"carriers": "electrons"}, "method": {"name": "Boltzmann equation at a constant relaxation time, on HSE06's bands with spin–orbit coupling, as our own script fitted them to its levels and r²SCAN's", "program": "The DFT code and BoltzTraP2 26.3.1", "known_error": "In our only tests with gaps over 1 eV in r²SCAN, on three oxides and TiCoSb, whose gaps reach 2.2 eV, it fell short of all 14 measured coefficients, typically by a third. Our checks add no k-points between the lines that a note describes, so a value can occasionally be off by several times what they show, above all where many bands cross near an edge, as in a supercell."}, "notes": ["Each mass is that of one parabolic band with as many electrons and the same conductivity or Seebeck coefficient.", "The values without an axis are for grains of all orientations side by side.", "While one sign of carrier conducts, the coefficient depends on how the relaxation time changes with energy, and not on its length. The second set of values has scattering in proportion to the density of states, which in doped crystals missed measurements by more, nearly always falling short, and sometimes had the wrong sign.", "The highest power factor is sought among the dopings of 10¹⁷ to 10²¹ per cm³ that give the coefficient the carriers' own sign, and leave the Fermi level within 0.5 eV of the gap.", "Doping only moves the Fermi level in the static crystal's bands, which is crude at 10²¹ per cm³. Phonon drag and polarons are left out, and whether the crystal can be so doped or so heated isn't calculated.", "The remaining notes are on the crystal's structure and ground state.", "A crystal with this formula and space group has been made, but this one began from another, predicted structure, and needn't have the same arrangement of atoms.", "The gap in r²SCAN is typically 20 to 30% too narrow, by our tests."], "structure": {"cell": {"a": 4.005, "c": 19.65}, "sites": [["Zn", "2a", 0, 0, 0], ["Zn", "2b", "1/3", "2/3", 0.1669], ["Zn", "2b", "1/3", "2/3", 0.8333], ["Se", "2a", 0, 0, 0.1251], ["Se", "2b", "1/3", "2/3", 0.2917], ["Se", "2b", "1/3", "2/3", 0.9581]], "relaxed_in": "r²SCAN", "starting_structure": "a calculated one from the Alexandria database"}, "values": {"net_doping_per_cm3": [1e+18, 1e+19, 1e+20, 1e+21], "seebeck_coefficient_microvolt_per_K": {"300 K": [-241, -86, -23, null], "600 K": [-330, -150, -44, null], "900 K": [-385, -197, -66, null]}, "seebeck_coefficient_with_scattering_by_density_of_states_microvolt_per_K": {"300 K": [-196, -54, -8, null], "600 K": [-279, -105, -15, null], "900 K": [-329, -144, -24, null]}, "seebeck_coefficient_by_axis_microvolt_per_K": {"a": {"300 K": [-241, -86, -22, null], "600 K": [-330, -150, -44, null], "900 K": [-385, -197, -66, null]}, "c": {"300 K": [-241, null, null, null], "600 K": [-330, -150, null, null], "900 K": [-385, -198, null, null]}}, "conductivity_over_relaxation_time_1e18_per_ohm_m_s": {"300 K": [0.2, 1.9, 14, null], "600 K": [0.19, 1.8, 14, null], "900 K": [0.18, 1.7, 13, null]}, "conductivity_over_relaxation_time_by_axis_1e18_per_ohm_m_s": {"a": {"300 K": [0.19, 1.8, 14, null], "600 K": [0.18, 1.8, 13, null], "900 K": [0.17, 1.7, 13, null]}, "c": {"300 K": [0.2, 1.9, null, null], "600 K": [0.19, 1.9, null, null], "900 K": [0.18, 1.8, null, null]}}, "fermi_level_above_the_conduction_band_bottom_eV": {"300 K": [0.0, 0.11, 0.47, null], "600 K": [-0.06, 0.09, 0.46, null], "900 K": [-0.15, 0.06, 0.45, null]}, "conductivity_mass_in_electron_masses": {"300 K": [0.14, 0.15, 0.2, null], "600 K": [0.15, 0.16, 0.2, null], "900 K": [0.16, 0.17, 0.21, null]}, "seebeck_mass_in_electron_masses": {"300 K": [0.14, 0.14, 0.16, null], "600 K": [0.14, 0.14, 0.16, null], "900 K": [0.14, 0.15, 0.16, null]}, "highest_power_factor_over_relaxation_time_1e10_W_per_m_K2_s": {"300 K": 1.5, "600 K": 4.1, "900 K": 7.3}, "doping_at_that_power_factor_per_cm3": {"300 K": 4e+18, "600 K": 1e+19, "900 K": 2e+19}, "seebeck_coefficient_at_that_power_factor_microvolt_per_K": {"300 K": -134, "600 K": -135, "900 K": -136}, "gap_of_these_bands_eV": 2.31}, "ground_state": {"method": "r²SCAN", "program": "dft", "energy_above_hull_meV_per_atom": 0, "magnetic_order": "none"}, "notes_on_the_results": {"notes": ["The bands are r²SCAN's, corrected by a fit to HSE06's own levels at 34 k-points. Near the edges the fit misses a point that is left out of it by about 2 meV, on average.", "The bands have a gap of 2.31 eV, against a gap of 1.76 eV in r²SCAN with spin–orbit coupling.", "The sums count the calculated bands' states within 1.2 eV of the band edges, with BoltzTraP2's limit on the Fermi function's argument (fd._FD_XMAX) set to 60. For the second set, our script finds the mean squared velocity at each energy in bins of 0.005 meV, on up to eight randomly shifted k-meshes.", "BoltzTraP2 interpolated the bands from 138 k-points that symmetry leaves distinct, and misses further points near the edges by about 2 meV. The crystal's lattice planes lie up to 19.7 Å apart, so each k-point near a band edge was put on a line of 16 across the zone, at right angles to those planes. As a check, the sums were repeated with lines of half as many, and with a Fourier series that is smoother from one line to the next, each time with other random shifts. That changes the given tables of Seebeck coefficients and conductivities by 5% or less, with a coefficient's size taken as at least 86 μV/K and at most 500. Any that it changes by over 5%, or doesn't give, is null, as is an axis's coefficient wherever its conductivity is. So is any mass or power factor that rests on one, or itself changes by over 10%, or whose best doping isn't settled.", "A Seebeck coefficient is also null where the Fermi level would lie over 0.5 eV beyond the gap, which wasn't calculated."]}, "run_times": {"this_property": ["r²SCAN+SOC single point with band energies, 5 runs (12 atoms, 72 k-points): from 16 s (bands at 3 k-points) to 60 s (bands at 35 k-points) on 16 vCPUs (Intel Xeon), summing to 3.0 min.", "Gaussian-process model of a hybrid's correction to the bands, 3 runs: 1 s each on 4 vCPUs (AMD EPYC), summing to 3 s.", "HSE06+SOC single point with band energies, 3 runs (12 atoms, 16 k-points, light settings): from 3.3 min (bands at 9 k-points) to 5.7 min (bands at 12 k-points) on 32 vCPUs (Intel Xeon), summing to 13 min.", "r²SCAN+SOC single point with band energies, 2 runs (12 atoms, 72 k-points, bands at 46 k-points): 1.7 to 1.8 min each on 16 vCPUs (Intel Xeon).", "BoltzTraP2, band interpolation and Boltzmann transport, 3 runs (12 atoms, 36 bands): from 30 s (82 irreducible k-points) to 2.1 min (138 irreducible k-points) on 4 vCPUs (AMD EPYC), summing to 4.2 min.", "Together these used 8.8 vCPU-hours."]}}